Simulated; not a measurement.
{"material": "amorphous Ge₃₆As₂₈Te₂₆S₁₀", "family": "selector and phase-change alloys", "design": {"base": "Ge", "second": "S", "second_percent": 10, "third": "Te", "third_percent": 26, "fourth": "As", "fourth_percent": 28}, "nominal_atomic_percent": {"As": 28.0, "Ge": 36.0, "S": 10.0, "Te": 26.0}, "method": "A learned potential (a NEP) cooled 6 melts of about 100 atoms (starting temperature 1200 K) at 0.7 K/ps, under 0.3 GPa, and another, PET-MAD, annealed them. r²SCAN+rVV10 then relaxed each glass's atoms and volume at 0 K. The melts were cooled under a load, which was chosen to bring six trial glasses near their measured densities. So fast a quench leaves more disorder than a real glass has, and the composition may really crystallise or unmix. The cells were relaxed in r²SCAN+rVV10 at one k-point, without spin, first by VASP and then more tightly by our DFT code, which moved a cell's atoms by up to 0.15 Å. The density, the neighbours, the spectrum and HSE06's levels are our DFT code's, of the cells as it left them. The moduli, the formation energy and any dielectric constant are VASP's, of the cells as VASP had left them. A cell counts as relaxed if no force is over 0.15 eV/Å. A learned potential proposes how the ions follow a strain or a field, and directions in which it slides are pinned. That can leave one cell's modulus a fifth too high. The moduli are Voigt's averages, an upper bound. Neighbours are counted within 0.4 Å of the sum of their covalent radii but not across four-membered rings, and their means are over the atoms. The mean bond length averages each kind of bond's median. The formation energy is from the elements' crystals and molecules, whose runs had their own cutoff and k-meshes, with no correction. The electrons' responses are plain r²SCAN's. The spectrum is our DFT code's, of independent electrons on a 2×2×2 mesh, with the empty bands raised by HSE06's shift. Tauc's line is fitted where α is 100,000 to 400,000 per cm. The index is at 1550 nm, from that spectrum alone. The index leaves out the defects' absorption, below the Tauc gap or under 0.25 eV in r²SCAN. A nearly gapless cell's index can be a fifth from the others'. In plain r²SCAN the mean gap of the cells is 0.51 eV at Γ, but 0.31 eV on the spectrum's mesh, so a gap at Γ can overstate a cell's band gap.", "check_against_measurements": {"summary": "Against measurements on chalcogenide films and glasses, this method's mean error, and its root-mean-square error in a change, were: density 3% low and 4% (32 cases, and 1 with no value); Young's modulus 14% low and 20% (32 cases); index 7% high and 11% (18 cases); dielectric constant κ 4% high and 24% (8 cases, and 2 with no value); Tauc gap 22% low and 29% (27 cases). Over amorphous materials of all sorts, they were 1% high and 2% for 50 bond lengths, and 1% high and 13% for 53 coordination numbers. Between like materials the Tauc gap did no better than predicting no change. There were too few cases to judge dielectric constant κ. No formation energy or thermal conductivity was compared. The check didn't have our DFT code's relaxation, spectra and levels, so the errors with those are untested.", "properties": {"density": {"bar": "met", "least_change_taken_as_resolved": "10%"}, "Young's modulus": {"bar": "missed, with an error in a change of 20%, against a bar of 13% and 44% for predicting no change", "least_change_taken_as_resolved": "22%"}, "refractive index": {"bar": "missed, with an error in a change of 11%, against a bar of 3.5% and 22% for predicting no change", "least_change_taken_as_resolved": "13%"}, "mean bond length": {"bar": "missed, with an error in a change of 2.7% among films, against a bar of 2% and 22% for predicting no change", "least_change_taken_as_resolved": "4%"}, "mean coordination number": {"bar": "missed, with an error in a change of 13% (15% among films), against a bar of 10% and 69% for predicting no change", "least_change_taken_as_resolved": "17%"}}, "failed": {"Tauc gap, between like materials": "an error in a change of 29%, against a bar of 9% and 24% for predicting no change"}}, "density_g_per_cm3": {"mean": 5.001, "standard_error": 0.037, "cells": 6}, "youngs_modulus_gpa": null, "refractive_index": null, "static_dielectric_constant": {"mean": 19.17, "standard_error": 0.695, "cells": 2}, "tauc_gap_ev": {"mean": 0.503, "standard_error": 0.068, "cells": 6}, "mean_coordination": {"mean": 3.003, "standard_error": 0.014, "cells": 6}, "mean_bond_length_angstrom": {"mean": 2.529, "standard_error": 0.004, "cells": 6}, "formation_energy_ev_per_atom": {"mean": 0.038, "standard_error": 0.003, "cells": 6}, "reuss_lower_bound_on_youngs_modulus_gpa": null, "neighbours": {"As": {"As": {"number": 1.31, "median_distance_angstrom": 2.486}, "Ge": {"number": 1.363, "median_distance_angstrom": 2.483}, "S": {"number": 0.03, "median_distance_angstrom": 2.297}, "Te": {"number": 0.345, "median_distance_angstrom": 2.646}}, "Ge": {"As": {"number": 1.06, "median_distance_angstrom": 2.483}, "Ge": {"number": 0.713, "median_distance_angstrom": 2.523}, "S": {"number": 0.574, "median_distance_angstrom": 2.288}, "Te": {"number": 1.356, "median_distance_angstrom": 2.66}}, "S": {"As": {"number": 0.083, "median_distance_angstrom": 2.297}, "Ge": {"number": 2.067, "median_distance_angstrom": 2.288}}, "Te": {"As": {"number": 0.372, "median_distance_angstrom": 2.646}, "Ge": {"number": 1.878, "median_distance_angstrom": 2.66}, "Te": {"number": 0.064, "median_distance_angstrom": 2.921}}}, "spectrum": {"note": "Near and below the gap it includes the defect states that so fast a quench leaves. There one cell's transition can dominate, and so coarse a mesh can exaggerate it. Points that those lowest transitions dominate are left out.", "photon_energy_ev": [1.0, 1.5, 2.0, 2.5, 3.0, 3.5], "epsilon_2": [6.217, 9.162, 11.099, 12.846, 13.784, 14.369]}, "each_cells_hse06_gap_between_levels_at_gamma_ev": [0.79, 0.893, 0.694, 0.584, 0.786, 0.71], "hse06_shift_of_the_spectrum_ev": 0.289, "each_cells_refractive_index": [4.255, 3.898, 4.637, null, 4.436, 4.385], "notes_on_the_results": {"why_null": "Values of refractive_index and each_cells_refractive_index that aren't known to be sound are left out. Values of youngs_modulus_gpa and reuss_lower_bound_on_youngs_modulus_gpa that aren't known to be sound are left out.", "remarks": ["Cell 3 gave no response to a field. As VASP had left it, its Born charges missed their sum rule by over 0.1 e an atom, as a stalled run's can, and it is left out.", "Cell 4 gave no response to a field. As VASP had left it, its gap in r²SCAN is under 0.25 eV on the spectrum's finer mesh, which is too narrow for a finite field, and its response is left out.", "HSE06's highest filled and lowest empty levels at Γ may be a defect's.", "HSE06's shift is how much further apart it puts the six levels on each side of the gap, on average, than r²SCAN does.", "Tauc's line is fitted to the cells' mean r²SCAN spectrum of independent electrons, raised by HSE06's shift, where α is 100,000 to 400,000 cm⁻¹.", "The cells that have a spectrum have a mean density of 5.001 g/cm³."]}, "run_times": ["melt and quench on a learned NEP in LAMMPS, and an anneal on PET-MAD-S 1.6, 6 runs (100 atoms): 982 to 1,642 s each on 4 vCPUs (AMD EPYC, Intel Xeon).", "r²SCAN+rVV10 relaxation in our DFT code, 6 runs (100 atoms): 71 to 123 s each on 8 vCPUs (AMD EPYC).", "r²SCAN optical spectrum and HSE06 levels in our DFT code, 6 runs (100 atoms): 90 to 196 s each on 16 vCPUs (AMD EPYC, Intel Xeon)."]}